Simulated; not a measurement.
{"formula": "PbF2", "space_group": "Fm-3m", "property": "the optical frequencies, with the atoms that move in each", "method": {"name": "lattice dynamics at Γ, starting from the crystal as relaxed in r²SCAN-L", "program": "VASP 6.6.1", "run_in": "r²SCAN-L", "as_run": ["VASP calculated the vibrations at Γ from displacements in r²SCAN-L, for the relaxed crystal."], "in_general": "The harmonic frequencies at the zone centre of the primitive cell are calculated in the ground state's own method and magnetic order, for a metal or an insulator. They leave out the longitudinal shift, anharmonicity and the rest of the zone, so they can't show that a crystal is stable. Against 15 or more crystals' measurements, r²SCAN's and HSE06's highest frequency was typically 2 or 3% off, more if soft. Our DFT code gives the force constants, or VASP the forces on displaced atoms, from which our own scripts take them. The scripts impose the crystal's symmetry and the acoustic sum rule, and find the modes."}, "notes": ["VASP calculated the vibrations at Γ from displacements in r²SCAN-L, for the relaxed crystal."], "structure": {"cell": {"a": 5.939}, "sites": [["Pb", "4a", 0, 0, 0], ["F", "8c", 0.25, 0.25, 0.25]], "relaxed_in": "r²SCAN-L", "starting_structure": "a measured one from the Crystallography Open Database"}, "values": {"lowest_optical_vibration_at_Γ_in_cm⁻¹": 102, "highest_vibration_at_Γ_without_the_longitudinal_shift_in_cm⁻¹": 244}, "notes_on_the_results": {"notes": ["Optical vibrations at Γ in cm⁻¹, each with the element that has the largest share of its kinetic energy: 102 (×3, 85% F), 244 (×3, 100% F). In a polar crystal these are the transverse frequencies.", "Each element's frequency in cm⁻¹, if one of its atoms moved in every primitive cell, all in step, with the other atoms held, as a root mean square over sites and directions: Pb 40 and F 185. The root mean square of all the frequencies at Γ, with the three acoustic ones as zero, is 153 cm⁻¹."]}, "run_times": {"this_calculation": ["VASP, r²SCAN-L forces in one displaced cell for Γ phonons, 4 runs (3 atoms, 6×6×6 k-mesh): 35 to 42 s each on 16 vCPUs, summing to 2.5 min."]}}